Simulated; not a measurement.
{"formula": "Ba2RhPd3In4", "space_group": "P-4m2", "property": "orbital make-up of the electronic states", "method": {"name": "r²SCAN, with Löwdin's projections of the states", "program": "our DFT code", "known_error": "In our tests on 61 crystals, our DFT code and VASP agreed within 0.05 eV on a centre and 1 point on a share nine times in ten, but another choice of orbitals often changes a share by 10 to 60% of itself, and typically moves a centre by 0.1 eV, or by 0.3 for an early metal's d and 0.7 for a metal's p."}, "notes": ["Our DFT code projects the states on free atoms' orbitals, made orthogonal by Löwdin's method, and our own script averages over energy, so counts and shares are approximate.", "A shell's centre is the mean energy of the middle 80% of its filled states, over all its element's atoms, and its marks are the means around their 10% and 90% points. Its count includes its share of the bonds, so a formally empty shell has one too.", "Energies are from the Fermi level, and states are counted down to −12 eV, or −17 for Ba 5p, In 5s and In 5p. A shell may have gaps between its marks, so its centre is a mean and needn't be a level. Weight in a distant band can pull a mark far out, and the centre too.", "Densities of states are of both spins, and are converged to about 5%, except beside narrow peaks and in dips. Those at the Fermi level are averaged over about 0.1 eV, so beside a steep edge they take in its tail.", "The rest of the states lies in shells that aren't named, such as most elements' outer s, or in no orbital, as between the atoms. Most metals' empty p shells aren't projected on, so their neighbours' counts and shares take in part of that weight.", "The empty d shell of Ba is projected on for the shares, and not for the counts.", "The d shell of Ba is wide enough to take in part of the neighbours' states, so its weight at the Fermi level can be too high.", "These states are calculated without spin–orbit coupling, which would split Ba 5p and In 5p."], "values": {"filled_shells": {"Ba 5p": {"electrons_per_atom": 5.9, "centre_eV": -13.6, "lower_mark_eV": -13.7, "upper_mark_eV": -13.0}, "Rh 4d": {"electrons_per_atom": 8.6, "centre_eV": -1.88, "lower_mark_eV": -3.2, "upper_mark_eV": -1.1}, "Pd 4d": {"electrons_per_atom": 9.4, "centre_eV": -3.01, "lower_mark_eV": -3.9, "upper_mark_eV": -2.1}, "In 5s": {"electrons_per_atom": 1.3, "centre_eV": -5.56, "lower_mark_eV": -7.3, "upper_mark_eV": -1.4}, "In 5p": {"electrons_per_atom": 2.1, "centre_eV": -2.46, "lower_mark_eV": -6.2, "upper_mark_eV": -0.3}}, "states_at_the_fermi_level_per_eV_per_atom": 0.67, "mean_states_per_eV_per_atom_in_ranges_from_the_fermi_level": {"−1.5 to 0 eV": 0.51, "−0.3 to 0 eV": 0.53, "0 to 0.3 eV": 0.62, "0 to 1.5 eV": 0.55}, "shares_at_the_fermi_level_percent": {"In 5p": 43, "Ba 5d": 19, "Rh 4d": 14, "Pd 4d": 12, "In 5s": 4, "the rest": 9}, "states_at_the_fermi_level_per_eV_per_atom_of_its_element": {"Ba 5d": 0.63, "Rh 4d": 0.94, "Pd 4d": 0.26, "In 5s": 0.073, "In 5p": 0.72}}, "structure": {"cell": {"a": 4.736, "c": 10.876}, "sites": [["Ba", "2g", 0, 0.5, 0.2363], ["Rh", "1a", 0, 0, 0], ["Pd", "1b", 0.5, 0.5, 0], ["Pd", "2g", 0, 0.5, 0.6291], ["In", "1c", 0.5, 0.5, 0.5], ["In", "1d", 0, 0, 0.5], ["In", "2g", 0, 0.5, 0.8826]], "relaxed_in": "r²SCAN", "starting_structure": "a calculated one from the Alexandria database"}, "ground_state": {"method": "r²SCAN", "program": "our DFT code", "energy_above_hull_meV_per_atom": 31, "magnetic_order": "none"}, "notes_on_the_results": {"notes": ["Within 1.5 eV of the Fermi level the density of states, per eV and atom and averaged over about 0.1 eV, is highest (0.84) at −1.40 eV. Within 1.5 eV of the Fermi level it is lowest (0.36) at −0.80 eV."]}, "run_times": {"this_property": ["Our DFT code, r²SCAN single point with density of states, 2 runs (10 atoms, 256 k-points, 1,176-point k-mesh for the density of states): 39 to 41 s each on 16 vCPUs (AMD EPYC).", "Of these, the runs added for the analysis of the shells (methods run: r²SCAN) used 11 vCPU-minutes.", "Of these, the runs added for the analysis of the Fermi level (methods run: r²SCAN) used 10 vCPU-minutes.", "A calculation may also rest on runs that weren't added for it."]}}